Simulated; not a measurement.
{"formula": "C12H13ClN2O4", "space_group": "P-1", "property": "relaxed structure and formation energy", "method": {"name": "r²SCAN+rVV10", "program": "dft", "known_error": "On molecular and organic crystals with hydrogen in our tests, none with a Hubbard U, it put 14 formation energies 0.1 eV per atom below their measured enthalpies, and made volumes 5% too small, on average. Its competing phases and elements may have used any of our builds. Put on one zero, their energies agreed within 0.13 meV per atom in nine of ten, but about one magnetic run in fifty ended in another state."}, "notes": ["The hull is built from a list of measured and predicted phases of these elements, in the same method. Most of those were relaxed by a learned potential and then loosely by DFT, which in a few left the potential's cell as it was.", "The formation energy leaves out zero-point energy, which matters with so much hydrogen, and in our tests those of compounds rich in N–H bonds lay 0.06 to 0.19 eV per atom below their measured enthalpies.", "The cohesive energy is relative to free atoms, and not to free molecules.", "An organic compound can lie far above the hull and still keep, since its bonds change only over high barriers.", "The groups are judged by their atoms' distances, and leave out bonds to metals.", "A label such as C1 counts that element's sites, in the structure's order.", "The formation energy is relative to graphite, H₂ molecules, O₂ molecules, N₂ molecules and Cl₂ molecules.", "Our list of phases has no other structure of this formula, so none was compared."], "caution": "Some of these results are doubtful; see the notes after them.", "structure": {"cell": {"a": 7.532, "b": 8.586, "c": 9.51, "alpha": 86.85, "beta": 87.05, "gamma": 73.18}, "sites": [["C", "2i", 0.1512, 0.1934, 0.0519], ["C", "2i", 0.1616, 0.222, 0.9052], ["C", "2i", 0.2056, 0.3585, 0.8517], ["C", "2i", 0.2281, 0.425, 0.0909], ["C", "2i", 0.2414, 0.4661, 0.9456], ["C", "2i", 0.2623, 0.5326, 0.1877], ["C", "2i", 0.284, 0.5893, 0.4257], ["C", "2i", 0.2874, 0.6107, 0.898], ["C", "2i", 0.3101, 0.6745, 0.1412], ["C", "2i", 0.3236, 0.7123, 0.9934], ["C", "2i", 0.3355, 0.7285, 0.3853], ["C", "2i", 0.3481, 0.7713, 0.2436], ["H", "2i", 0.0251, 0.1176, 0.3639], ["H", "2i", 0.0937, 1.0043, 0.6263], ["H", "2i", 0.1142, 0.0873, 0.0958], ["H", "2i", 0.1328, 0.1367, 0.8362], ["H", "2i", 0.2124, 0.3839, 0.7392], ["H", "2i", 0.2148, 0.3935, 0.3587], ["H", "2i", 0.2272, 0.7548, 0.7309], ["H", "2i", 0.2696, 0.5491, 0.5344], ["H", "2i", 0.3647, 0.8013, 0.4656], ["H", "2i", 0.3891, 0.8791, 0.2103], ["H", "2i", 0.4045, 0.8605, 0.8562], ["H", "2i", 0.393, 1.0184, 0.6417], ["H", "2i", 0.4144, 0.1133, 0.3522], ["O", "2i", 0.0644, 0.9189, 0.6867], ["O", "2i", 0.3007, 0.6406, 0.7573], ["O", "2i", 0.372, 0.8477, 0.9578], ["O", "2i", 0.4716, 0.934, 0.7024], ["N", "2i", 0.1829, 0.2918, 0.1431], ["N", "2i", 0.2503, 0.4979, 0.3277], ["Cl", "2i", 0.1898, 0.1974, 0.5157]], "relaxed_in": "r²SCAN+rVV10", "before_relaxation": {"source": "a measured one from the Crystallography Open Database", "space_group": "P-1", "cell": {"a": 7.763, "b": 8.697, "c": 9.643, "alpha": 86.12, "beta": 86.86, "gamma": 74.58}, "sites": [["C", "2i", 0.1482, 0.1961, 0.0488], ["C", "2i", 0.1591, 0.2259, 0.9044], ["C", "2i", 0.2039, 0.3591, 0.8513], ["C", "2i", 0.2264, 0.4235, 0.0861], ["C", "2i", 0.2409, 0.4652, 0.943], ["C", "2i", 0.2617, 0.5291, 0.1816], ["C", "2i", 0.2811, 0.5834, 0.4162], ["C", "2i", 0.2885, 0.6084, 0.8966], ["C", "2i", 0.3102, 0.6685, 0.1363], ["C", "2i", 0.324, 0.7072, 0.9891], ["C", "2i", 0.3317, 0.7208, 0.3762], ["C", "2i", 0.3461, 0.764, 0.2366], ["H", "2i", 0.024, 0.111, 0.367], ["H", "2i", 0.089, 0.992, 0.621], ["H", "2i", 0.1168, 0.1042, 0.0828], ["H", "2i", 0.1357, 0.1546, 0.8451], ["H", "2i", 0.2101, 0.3803, 0.7556], ["H", "2i", 0.2179, 0.4075, 0.3478], ["H", "2i", 0.2307, 0.7235, 0.7339], ["H", "2i", 0.2696, 0.5541, 0.5102], ["H", "2i", 0.3559, 0.7838, 0.4428], ["H", "2i", 0.3798, 0.8567, 0.209], ["H", "2i", 0.3972, 0.8484, 0.8715], ["H", "2i", 0.404, 0.997, 0.648], ["H", "2i", 0.445, 0.1, 0.348], ["O", "2i", 0.0666, 0.9136, 0.6808], ["O", "2i", 0.3033, 0.6393, 0.7561], ["O", "2i", 0.3712, 0.8438, 0.955], ["O", "2i", 0.4713, 0.9352, 0.7005], ["N", "2i", 0.1801, 0.2917, 0.139], ["N", "2i", 0.2486, 0.493, 0.3206], ["Cl", "2i", 0.196, 0.199, 0.514]]}}, "values": {"formation_energy_eV_per_atom": -0.378, "energy_above_hull_meV_per_atom": 181, "cohesive_energy_eV_per_atom": 4.92, "band_gap_eV": 1.66, "gap_is_direct": false, "least_direct_gap_eV": 1.7, "density_g_per_cm3": 1.61, "volume_Å3_per_atom": 9.18, "magnetic_order": "none", "covalent_groups_of_non_metals_per_formula_unit": {"C12H9N2O2": 1, "H2O": 2}, "dimensions_of_bonding": 0, "is_polar": false, "nearest_neighbours_Å": {"H–O": 0.97, "H–N": 1.03, "C–H": 1.08, "C–N": 1.32, "C–O": 1.34, "C–C": 1.37, "H–Cl": 2.18}, "neighbours": {"C1 and C7": "1 H at 1.08 Å, 1 N at 1.32 to 1.33 Å and 1 C at 1.39 to 1.41 Å (N–C–C 120 to 123°)", "C2, C3, C11 and C12": "1 H at 1.08 Å and 2 C at 1.37 to 1.41 Å (C–C–C 119 to 120°)", "C4 and C6": "1 N at 1.35 Å and 2 C at 1.41 to 1.42 Å", "C5 and C9": "3 C at 1.41 to 1.43 Å", "C8 and C10": "1 O at 1.34 to 1.35 Å and 2 C at 1.38 to 1.43 Å", "H1, H2, H12 and H13": "1 O at 0.97 to 0.98 Å, facing 1 Cl at 2.18 to 2.22 Å (O–H···Cl 168 to 173°)", "H3, H4, H5, H8, H9 and H10": "1 C at 1.08 Å", "H6": "1 N at 1.03 Å, facing 1 Cl at 2.23 Å (N–H···Cl 153°)", "H7 and H11": "1 O at 0.99 to 1.00 Å, facing 1 O at 1.63 to 1.67 Å (O–H···O 162 to 165°)", "O1 and O4": "2 H at 0.97 to 0.98 Å (106 to 107° apart)", "O2 and O3": "1 H at 0.99 to 1.00 Å and 1 C at 1.34 to 1.35 Å", "N1": "2 C at 1.32 and 1.35 Å (117° apart)", "N2": "1 H at 1.03 Å and 2 C at 1.33 and 1.35 Å (C–N–C 124°)", "Cl": "5 H at 2.18 to 2.23 Å"}, "lowest_mixture_of_other_formulas": [{"formula": "C", "share_of_atoms": 0.359}, {"formula": "(NH4)2CO3·H2O", "space_group": "Pnma", "share_of_atoms": 0.266, "formation_energy_eV_per_atom": -0.855, "structure_is_from": "OQMD"}, {"formula": "H2O", "space_group": "R-3", "share_of_atoms": 0.188, "formation_energy_eV_per_atom": -1.067, "structure_is_from": "the Materials Project"}, {"formula": "NH4Cl", "space_group": "P-43m", "share_of_atoms": 0.188, "formation_energy_eV_per_atom": -0.706, "structure_is_from": "the Materials Project"}], "energy_above_that_mixture_meV_per_atom": 181}, "measured": ["Measured at an unlisted temperature: a = 7.763 Å, b = 8.697 Å, c = 9.643 Å, α = 86.12°, β = 86.86° and γ = 74.58° (Lin et al., Acta Crystallographica E, 2009; COD 2223411). The relaxed volume is 6.1% smaller. In the measured cell, the relaxed fractional coordinates put every atom but H within 0.13 Å of its measured place, and every H within 0.30 Å. A measured place of H is often rough, above all where it was found with X-rays, which hardly see H and put it too near the atom that it is bonded to."], "notes_on_the_results": {"notes": ["DFT reaches this structure both by itself and after a learned potential has taken the relaxation's first steps. No distortion of lower symmetry was looked for, except any that an order of spins or orbitals brings, so the crystal may be unstable against one.", "Its volume ends 6% smaller than in the measured structure from which it began. The calculation leaves out thermal and zero-point expansion.", "The strongest bonds, judged by their lengths, form separate C₁₂H₉O₂N₂ and H₂O groups and single Cl atoms, and the shortest contact between those is H–O at 1.63 Å. Between atoms other than H it is O–O at 2.61 Å.", "No moments survive from a start with parallel spins.", "The band gap is indirect, from the zone-boundary point k = (0.5, 0.5, 0) to the zone-boundary point k = (0, 0.5, 0). The least direct gap lies at a point near k = (−0.09, 0.35, 0.08). Here k is in the reciprocal axes of the conventional cell.", "In our tests on crystals of molecules, so narrow a gap in r²SCAN+rVV10 was typically 25 to 40% narrower than HSE06's, which may itself be too narrow."]}, "run_times": {"relaxation_and_ground_state": ["The learned potential PET-MAD, first guess at the structure, which DFT may not use (64 atoms): 53 s on 4 vCPUs (AMD EPYC).", "r²SCAN+rVV10 single point, 2 runs (64 atoms, spin-polarised): 21 s (18 k-points) and 27 s (3×3×3 k-mesh) on 16 vCPUs (Intel Xeon).", "r²SCAN+rVV10 relaxation, 5 runs (64 atoms): from 16 s (12 k-points, 7 steps) to 1.7 min (3×3×3 k-mesh, 15 steps) on 16 vCPUs (Intel Xeon), summing to 3.8 min.", "r²SCAN+rVV10 single point with band energies, 3 runs (64 atoms, 3×3×3 k-mesh): from 30 s (bands at 95 k-points) to 35 s (bands at 68 k-points) on 16 vCPUs, summing to 96 s.", "Together these used 1.7 vCPU-hours."]}}